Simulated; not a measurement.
{"formula": "Ce3Os4Ge13", "space_group": "P4_2mc", "property": "relaxed structure and formation energy", "method": {"name": "r²SCAN", "program": "dft", "known_error": "On alloys and other crystals with few anions or none in our tests, it missed measured formation enthalpies by 0.05 eV per atom and volumes by 1.5% on average. Its competing phases and elements may have used any of our builds. Put on one zero, their energies agreed within 0.13 meV per atom in nine of ten, but about one magnetic run in fifty ended in another state."}, "notes": ["A learned potential took the relaxation's first steps, and DFT finished it. No distortion of lower symmetry was looked for, except any that an order of spins or orbitals brings, so the crystal may be unstable against one.", "The values with spin–orbit coupling rest on a further run, with no atom moved and the spins started along c. All the others leave it out.", "The hull is built from a list of measured and predicted phases of these elements, in the same method. Most of those were relaxed by a learned potential and then loosely by DFT, which in a few left the potential's cell as it was.", "In our tests the cohesive energies of 22 transition metals missed by 0.4 eV per atom on average, and a compound carries its elements' errors in proportion.", "The states at the Fermi level are averaged over about 0.1 eV.", "A label such as Ce1 counts that element's sites, in the structure's order.", "The formation energy is relative to fcc Ce, hcp Os and diamond Ge.", "r²SCAN leaves the 4f electron of trivalent Ce at the Fermi level, which can make an insulator a metal. A partly filled 4f shell has several states in r²SCAN, and a calculation can end in one that is up to 0.1 eV per atom above the lowest.", "r²SCAN can give a metal moments that are too large, or that the real one lacks, and can choose the wrong order.", "The moment on Ce is the spin alone, without the orbital moment, which opposes the spin and is usually larger."], "caution": "Some of these results are doubtful; see the notes after them.", "values": {"formation_energy_eV_per_atom": -0.348, "energy_above_hull_meV_per_atom": 51, "cohesive_energy_eV_per_atom": 5.09, "band_gap_eV": 0.0, "states_at_fermi_level_per_eV_per_atom": 0.49, "unenhanced_sommerfeld_coefficient_mJ_per_K2_per_mol_of_atoms": 1.17, "density_g_per_cm3": 9.45, "volume_Å3_per_atom": 18.67, "magnetic_order": "antiferromagnetic", "kind_of_order_is_decided_in_this_method": false, "net_moment_μB_per_formula_unit": 0.0, "formation_energy_with_spin_orbit_eV_per_atom": -0.346, "band_gap_with_spin_orbit_eV": 0.0, "states_at_fermi_level_with_spin_orbit_per_eV_per_atom": 0.53, "dimensions_of_bonding": 3, "is_polar": true, "nearest_neighbours_Å": {"Os–Ge": 2.5, "Ge–Ge": 2.58, "Ce–Ge": 3.1}, "neighbours": {"Ce1": "12 Ge at 3.16 to 3.25 Å and 4 Os at 3.21 Å", "Ce2": "12 Ge at 3.10 to 3.40 Å and 4 Os at 3.21 Å", "Os": "6 Ge (3 at 2.50, 2 at 2.51 and 1 at 2.52 Å) and 3 Ce at 3.21 Å", "Ge1": "8 Ge (2 at 2.65, 2 at 2.76 and 4 at 3.01 Å)", "Ge2": "2 Os at 2.50 Å (129° apart), 3 Ge (1 at 2.93 and 2 at 2.96 Å) and 3 Ce (2 at 3.11 and 1 at 3.16 Å)", "Ge3 and Ge4": "2 Os at 2.50 to 2.51 Å, 2 Ge at 2.58 to 2.76 Å and 3 Ce at 3.24 to 3.40 Å [more Ge from 3.10 Å]", "Ge5": "2 Os at 2.52 Å, 1 Ge at 2.68 Å and 3 Ce (2 at 3.10 and 1 at 3.20 Å) [2 more Ge at 3.13 to 3.21 Å]", "Ge6": "2 Os at 2.50 and 2.51 Å, 4 Ge at 2.64 to 3.10 Å and 3 Ce (1 at 3.17, 1 at 3.23 and 1 at 3.24 Å)"}, "lowest_mixture_of_other_formulas": [{"formula": "CeOsGe3", "space_group": "I4mm", "share_of_atoms": 0.75, "formation_energy_eV_per_atom": -0.52, "structure_is_by_analogy": true}, {"formula": "OsGe2", "space_group": "C2/m", "share_of_atoms": 0.15, "formation_energy_eV_per_atom": -0.057, "structure_is_from": "the Materials Project"}, {"formula": "Ge", "share_of_atoms": 0.1}], "energy_above_that_mixture_meV_per_atom": 51}, "structure": {"cell": {"a": 9.055, "c": 9.109}, "sites": [["Ce", "2a", 0, 0, 0], ["Ce", "4e", 0.2498, 0.5, 0.2439], ["Os", "8f", 0.2493, 0.2514, 0.4951], ["Ge", "2c", 0, 0.5, 0.7645], ["Ge", "4d", 0.3382, 0, 0.9149], ["Ge", "4d", 0.3575, 0, 0.5326], ["Ge", "4e", 0.252, 0.5, 0.6162], ["Ge", "4e", 0.3273, 0.5, 0.901], ["Ge", "8f", 0.146, 0.2017, 0.7449]], "relaxed_in": "r²SCAN", "before_relaxation": {"source": "a calculated one from the Materials Project", "space_group": "Pm-3n", "cell": {"a": 9.09}, "sites": [["Ce", "6c", 0.25, 0, 0.5], ["Os", "8e", 0.25, 0.25, 0.25], ["Ge", "2a", 0, 0, 0], ["Ge", "24k", 0, 0.1454, 0.2964]]}}, "notes_on_the_results": {"notes": ["The crystal's relaxation moved far from the starting structure.", "The crystal's relaxation began in space group Pm-3n with 40 atoms in the primitive cell, and didn't keep that symmetry.", "Another structure of this formula, one from the Materials Project in space group Pm-3n, lies 11 meV per atom above the crystal.", "The magnetic order is undecided, since the lowest states are too close to rank with confidence."]}, "run_times": {"relaxation_and_ground_state": ["The learned potential PET-MAD, first guess at the structure, which DFT may not use (40 atoms): 28 s on 4 vCPUs (AMD EPYC).", "r²SCAN single point, 13 runs (spin-polarised): from 21 s (40 atoms, 3×3×3 k-mesh) to 12 min (40 atoms, 128 k-points) on 16 vCPUs (Intel Xeon), summing to 32 min.", "r²SCAN single point (40 atoms, 54 k-points, light settings): 31 s on 4 vCPUs (Intel Xeon).", "r²SCAN relaxation, 3 runs (40 atoms, spin-polarised): from 7.2 min (128 k-points, 2 steps) to 3.3 h (128 k-points, 17 steps) on 16 vCPUs (Intel Xeon), summing to 3.6 h.", "r²SCAN single point, 4 runs (spin-polarised, light settings): from 71 s (40 atoms, 54 k-points) to 16 min (80 atoms, 32 k-points) on 16 vCPUs (Intel Xeon), summing to 27 min.", "r²SCAN relaxation, 3 runs (spin-polarised): from 2.8 min (80 atoms, 4×4×4 k-mesh, 2 steps) to 16 min (40 atoms, 128 k-points, 16 steps) on 16 vCPUs (Intel Xeon), summing to 23 min.", "r²SCAN single point with band energies (40 atoms, 128 k-points, bands at 84 k-points, spin-polarised): 6.2 min on 16 vCPUs (Intel Xeon).", "r²SCAN single point with density of states (40 atoms, 32 k-points, 256-point k-mesh for the density of states, spin-polarised): 3.4 min on 16 vCPUs (Intel Xeon).", "r²SCAN+SOC single point with density of states (40 atoms, 32 k-points, 256-point k-mesh for the density of states): 4.3 min on 16 vCPUs (Intel Xeon).", "Together these used 83 vCPU-hours."]}}